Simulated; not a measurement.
{"formula": "Mg2Co2Sn", "space_group": "P4/mbm", "property": "relaxed structure and formation energy", "method": {"name": "r²SCAN", "program": "dft", "known_error": "On magnetic metals in our tests, it missed measured formation enthalpies by 0.08 eV per atom and volumes by 2% on average. Its competing phases and elements may have used any of our builds. Put on one zero, their energies agreed within 0.13 meV per atom in nine of ten, but about one magnetic run in fifty ended in another state."}, "notes": ["A learned potential took the relaxation's first steps, and DFT finished it. No distortion of lower symmetry was looked for, except any that an order of spins or orbitals brings, so the crystal may be unstable against one.", "The values with spin–orbit coupling rest on a further run, with no atom moved and the spins started along c. All the others leave it out.", "The hull is built from a list of measured and predicted phases of these elements, in the same method. Most of those were relaxed by a learned potential and then loosely by DFT, which in a few left the potential's cell as it was.", "In our tests the cohesive energies of 22 transition metals missed by 0.4 eV per atom on average, and a compound carries its elements' errors in proportion.", "The states at the Fermi level are averaged over about 0.1 eV.", "The formation energy is relative to hcp Mg, ferromagnetic fcc Co (lower in r²SCAN than its usual form) and grey Sn.", "Our list of phases has no other structure of this formula, so none was compared.", "r²SCAN puts the magnetic metals Cr, Fe and Co too low in energy beside many of their compounds, so one that has been made can seem unstable, most of all where that element is among its competing phases. In our tests, the formation energies of CoSb, Co₂P, Zr₂Co, HfCo₂, FeGe, FeSi and Cr₃Si lay about 0.1 to 0.2 eV per atom above measured ones, but those of Pt's alloys with Cr or Fe (CrPt₃, FePt, FePt₃ and Fe₃Pt) lay about as far below. r²SCAN puts grey tin, the reference for Sn, about 0.1 eV per atom too far below white tin, the metal (against the real difference in Mehl et al., arXiv:2010.07168). So a metal's formation energy can be about 0.1 eV too high for each Sn atom, as our fit to measured intermetallics also finds, with a wide scatter. That changes its energy above the hull only where elemental Sn is a competing phase.", "r²SCAN can give a metal moments that are too large, or that the real one lacks, and can choose the wrong order."], "values": {"formation_energy_eV_per_atom": 0.071, "energy_above_hull_meV_per_atom": 228, "cohesive_energy_eV_per_atom": 3.16, "band_gap_eV": 0.0, "states_at_fermi_level_per_eV_per_atom": 0.71, "unenhanced_sommerfeld_coefficient_mJ_per_K2_per_mol_of_atoms": 1.66, "density_g_per_cm3": 5.57, "volume_Å3_per_atom": 17.02, "magnetic_order": "antiferromagnetic", "kind_of_order_is_decided_in_this_method": true, "net_moment_μB_per_formula_unit": 0.0, "formation_energy_with_spin_orbit_eV_per_atom": 0.071, "band_gap_with_spin_orbit_eV": 0.0, "states_at_fermi_level_with_spin_orbit_per_eV_per_atom": 0.71, "dimensions_of_bonding": 3, "is_polar": false, "nearest_neighbours_Å": {"Co–Co": 2.2, "Co–Sn": 2.52, "Mg–Co": 2.8}, "neighbours": {"Mg": "6 Co (4 at 2.80 and 2 at 2.84 Å), 5 Mg (1 at 2.98 and 4 at 3.35 Å) and 4 Sn at 3.17 Å", "Co": "1 Co at 2.20 Å, 2 Sn at 2.52 Å and 6 Mg (4 at 2.80 and 2 at 2.84 Å)", "Sn": "4 Co at 2.52 Å and 8 Mg at 3.17 Å [cuboctahedron]"}, "lowest_mixture_of_other_formulas": [{"formula": "Mg2Sn", "space_group": "Fm-3m", "share_of_atoms": 0.6, "formation_energy_eV_per_atom": -0.26, "structure_is_from": "the Materials Project"}, {"formula": "Co", "share_of_atoms": 0.4}], "energy_above_that_mixture_meV_per_atom": 228}, "structure": {"cell": {"a": 6.354, "c": 4.215}, "sites": [["Mg", "4g", 0.1657, 0.6657, 0], ["Co", "4h", 0.3776, 0.8776, 0.5], ["Sn", "2b", 0, 0, 0.5]], "relaxed_in": "r²SCAN", "before_relaxation": {"source": "a calculated one from the Alexandria database", "space_group": "P4/mbm", "cell": {"a": 6.353, "c": 4.172}, "sites": [["Mg", "4g", 0.165, 0.665, 0], ["Co", "4h", 0.3741, 0.8741, 0.5], ["Sn", "2b", 0, 0, 0.5]]}}, "run_times": {"relaxation_and_ground_state": ["The learned potential PET-OMat, first guess at the structure, which DFT may not use (10 atoms): 9 s on 4 vCPUs (Intel Xeon).", "r²SCAN single point, 9 runs: from 8 s (10 atoms, 180 k-points, light settings) to 47 s (10 atoms, 504 k-points, spin-polarised) on 4 vCPUs (Intel Xeon), summing to 3.5 min.", "r²SCAN single point, 6 runs (20 atoms, spin-polarised): from 6 s (96 k-points, light settings) to 19 s (256 k-points) on 16 vCPUs (AMD EPYC), summing to 60 s.", "r²SCAN relaxation, 3 runs (spin-polarised, 5 steps): from 14 s (10 atoms, 216 k-points) to 19 s (20 atoms, 108 k-points) on 16 vCPUs, summing to 49 s.", "r²SCAN single point (10 atoms, 180 k-points, spin-polarised, light settings): 5.1 min on 4 vCPUs (Intel Xeon).", "r²SCAN single point with band energies (20 atoms, 256 k-points, bands at 88 k-points, spin-polarised): 36 s on 16 vCPUs (AMD EPYC).", "r²SCAN single point with density of states (20 atoms, 64 k-points, 512-point k-mesh for the density of states, spin-polarised): 21 s on 16 vCPUs (AMD EPYC).", "r²SCAN+SOC single point with density of states (20 atoms, 64 k-points, 512-point k-mesh for the density of states): 72 s on 16 vCPUs (Intel Xeon).", "Together these used 98 vCPU-minutes."]}}